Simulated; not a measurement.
{"fragment": "AlH2(acac)", "formula": "AlC5H9O2", "abbreviations": {"acac": "acetylacetonate, C5H7O2"}, "face": "η₂-CuAl(001)", "about": "Part of a network of reactions for the thermal atomic layer deposition of CuAl on itself. The slab was cut from the crystal at rev-vdW-DF2's lattice (a = 12.064, b = 4.085, c = 6.914 Å), and is 11.3 Å thick, with its lowest 70% of atoms held and Al and Cu outermost. That cell is monoclinic, with β = 124.9°. In rev-vdW-DF2 it had the lowest surface energy of 43 endings of 6 low-index faces that aren't polar, each in its smallest cell, at chemical potentials midway between those of the film's equilibria with its two neighbouring solids. In rev-vdW-DF2's tests of this slab with Cl, CO and an adatom, a finer k-mesh than the energies' moved an energy of adsorption by up to 0.02 eV (1.6%), a wider cell (where the site was the same) by 0.01 eV (1.1%), and more held layers by 0.05 eV (3.6%), where the percentages are of those energies' mean size. The film is taken to be this form of the crystal, though it may grow in another, or be amorphous.", "method": "Plane-wave PAW DFT. rev-vdW-DF2 made the structures and vibrations, from starts that learned potentials proposed, and r²SCAN+rVV10, optB88-vdW and RPBE are single points on those structures. optB88-vdW is close kin to rev-vdW-DF2, so their agreement shows little, and RPBE has no dispersion, so it binds large fragments too weakly. A star marks what is adsorbed. Each fragment is alone in its cell on a clean face, where a film that grows is crowded and rough. Energies are electronic, with no zero-point energy unless they say so. The slab is Al60Cu55, with its lowest 80 atoms held, in a cell of 1.23 nm² by 30 Å, with a dipole correction. Its k-mesh is 2×2 shifted for structures and 3×3 shifted for energies, which are extrapolated from a Gaussian smearing of 0.2 eV. Each energy had a search for lower electronic states. rev-vdW-DF2's also tested for a magnet, and the other methods have spin only where it found one. Free molecules and solids were relaxed in rev-vdW-DF2 too, in cells and meshes of their own, and each method has one cutoff for them and the slab. Atoms count as bonded within 1.22 times the sum of their covalent radii plus 0.1 Å, and hollows of different stacking aren't told apart. Wavenumbers are with the slab held still, so by the reduced mass the stretch of a bond to one of its atoms is too low, by up to about half where that atom is much the lighter.", "search": "The learned potential PET-MAD relaxed 112 starts, which were made by docking it at random sites. It then tried 96 changes to the lowest. Another learned potential relaxed 144 more starts. DFT relaxed 5 of the proposed structures.", "known_errors": ["Against 9 binding energies of H, O and small molecules on Ru, Rh and Ir, derived from measurements, the mean absolute error was 0.33 eV (29% of the mean size) in rev-vdW-DF2, 0.49 (43%) in r²SCAN+rVV10, 0.33 (29%) in optB88-vdW and 0.29 (25%) in RPBE. In rev-vdW-DF2, all of them were too strong. RPBE's error is mostly that of NH₃ and two alkanes, which it binds too weakly or not at all. In rev-vdW-DF2, 7 differences between them of over 0.2 eV (0.61 on average) were 25% off, and 100% had the right sign. So rev-vdW-DF2 missed our pass mark (0.2 eV and 25%, with differences under 50% off and 85% right in sign). Trends between faces are barely tested. No measured case had a halogen, a precursor or a large ligand, or was on Mo or a compound.", "In all 26 whole reactions that were checked against tabulated enthalpies (of metal halides, carbonyls and RuO₄), all four methods put the way from the gaseous precursor to the film too far uphill, by a mean 1.6 to 1.9 eV a molecule (47% to 57% of the mean size). Their spread doesn't show this error, and how it's shared among the steps is unknown.", "A random 75 early fragments were searched again, about three times as hard and from another seed. In rev-vdW-DF2 that found a state over 0.1 eV lower (3% of a mean formation energy) in 6 of them, by at most 0.8 eV. The larger ones among them had had about 50 to 65 starts on PET-MAD, where later ones have 112."], "first_starts_that_became_something_else_on_PET-MAD": {"AlH(acac)* + H*": 15, "Al(acac)* + 2 H*": 1, "AlH2(cyclo[C(CH3)(O)C(CH3)(O)CH])*": 1}, "adsorption_energy_eV": {"reaction": "AlH2(acac)(g) → AlH2(acac)*", "rev-vdW-DF2": -2.71, "r²SCAN+rVV10": -2.9, "optB88-vdW": -2.89, "RPBE": -1.1, "range": "1.80 eV, 75% of their mean size (0.19 eV without RPBE)", "signs": "agree"}, "formation_energy_eV": {"reaction": "Al(solid) + 5 CH4(g) + 2 H2O(g) → AlH2(acac)* + 7.5 H2(g)", "rev-vdW-DF2": 1.52, "r²SCAN+rVV10": 2.02, "optB88-vdW": 1.0, "RPBE": 4.08, "range": "3.08 eV, 143% of their mean size (1.02 eV without RPBE)", "signs": "agree"}, "desorption": {"about": "Whole, by detailed balance with an ideal gas, assuming that every collision sticks with no barrier, on 15 sites a nm². It may react sooner. The adsorbate's atoms vibrate harmonically on a rigid slab, with imaginary modes and those under 50 cm⁻¹ raised to that, which understates the entropy of what is loosely bound.", "°C": [200, 300, 400], "rev-vdW-DF2_zero_point_change_on_adsorbing_eV": -0.01, "free_energy_of_adsorption_at_10_Pa_eV": {"rev-vdW-DF2": [-1.16, -0.83, -0.51], "r²SCAN+rVV10": [-1.35, -1.03, -0.7], "optB88-vdW": [-1.34, -1.02, -0.7], "RPBE": [0.45, 0.78, 1.1]}, "log10_rate_constant_per_s": {"rev-vdW-DF2": [-8.5, -3.5, -0.1], "r²SCAN+rVV10": [-10.5, -5.2, -1.5], "optB88-vdW": [-10.5, -5.1, -1.4], "RPBE": [8.6, 10.6, 12.0], "range": [19.1, 15.8, 13.5], "range_without_RPBE": [2.0, 1.7, 1.4]}}, "in_rev-vdW-DF2": {"bonded": "Al to 3 Al and 1 Cu; O to 1 Al (×2); C to 1 Al; H to 1 Al", "bonds_to_the_slab_Å": {"Al1–Cu(s)": [2.77], "Al1–Al(s)": [2.8, 2.9, 3.14], "O7–Al(s)": [1.88], "C10–Al(s)": [2.17], "O15–Al(s)": [1.81], "H16–Al(s)": [1.66]}, "own_bonds_Å": {"C2–C6": 1.49, "Al1–O7": 1.88, "C6–O7": 1.42, "C6–C8": 1.35, "C8–C10": 1.48, "C10–C11": 1.52, "Al1–O15": 1.93, "C10–O15": 1.48, "Al1–H16": 1.96, "Al1–H17": 1.59}, "bader_charge_e": -1.87, "bader_charges_e": {"Al1": 2.13, "C2": 0.04, "C6": 0.38, "O7": -1.44, "C8": -0.04, "C10": -0.09, "C11": 0.03, "O15": -1.44}, "work_function_eV": {"clean": 4.09, "with_it": 4.11}, "d_band_centre_of_the_bonded_atoms_when_clean_eV": -3.45, "largest_move_of_a_slab_atom_Å": 0.64, "wavenumbers_cm-1": "89 95 127 142 186 190 207 228 240 254 266 320 349 381 407 461 487 501 550 573 582 652 705 766 777 824 852 924 990 1008 1016 1048 1139 1165 1276 1346 1361 1407 1415 1427 1438 1573 1621 1868 2906 2908 2958 2967 2993 3032 3064", "poses_and_their_eV_above_it_on_the_structures_mesh": [["Al to 3 Al and 1 Cu; O to 1 Al (×2); C to 1 Al; H to 1 Al", 0.0], ["Al to 2 Al and 1 Cu; O to 1 Al (×2); C to 1 Al; H to 1 Cu", 0.18], ["Al to 3 Al and 2 Cu; C to 1 Al; O to 1 Al (×2); H to 1 Cu; H to 1 Al", 0.26], ["Al to 3 Al and 2 Cu; O to 1 Al; H to 1 Al (×2)", 0.6], ["Al to 3 Al and 2 Cu; O to 1 Al; H to 1 Al (×2)", 0.65]], "structure_Å": "Al1 0.00 0.00 1.94; C2 1.87 3.15 3.42; H3 2.22 2.37 4.11; H4 1.59 4.04 4.00; H5 2.72 3.40 2.77; C6 0.72 2.64 2.62; O7 1.08 1.54 1.81; C8 -0.55 3.10 2.68; H9 -0.71 3.97 3.32; C10 -1.76 2.56 2.03; C11 -2.96 2.57 2.97; H12 -3.85 2.17 2.47; H13 -2.77 1.95 3.86; H14 -3.18 3.60 3.30; O15 -1.52 1.15 1.64; H16 1.72 -0.93 1.73; H17 -0.15 -0.57 3.41; Al(s) 1.45 2.04 0.04; Cu(s) -0.87 -1.78 0.00; Al(s) 1.67 -1.65 0.24; Al(s) -1.99 0.46 0.03; Al(s) -2.06 3.81 0.28"}, "run_times": ["a search for a fragment's poses with the learned potential PET-MAD (132 atoms): 1,087 s on 16 vCPUs (Intel Xeon).", "relaxations with a learned potential, and not DFT (132 atoms): 31 s on one shared H100.", "rev-vdW-DF2 relaxation of a slab, 6 runs (115 to 132 atoms): 86 to 527 s each on 16 vCPUs (AMD EPYC, Intel Xeon).", "rev-vdW-DF2 single point on a slab, with a search for lower electronic states, 3 runs (115 to 132 atoms): 36 to 521 s each on 16 vCPUs (AMD EPYC).", "r²SCAN+rVV10 single point on a slab, with a search for lower electronic states, 2 runs (115 to 132 atoms): 228 to 470 s each on 16 vCPUs (AMD EPYC, Intel Xeon).", "optB88-vdW single point on a slab, with a search for lower electronic states, 2 runs (115 to 132 atoms): 126 to 135 s each on 16 vCPUs (Intel Xeon).", "RPBE single point on a slab, with a search for lower electronic states, 2 runs (115 to 132 atoms): 85 to 201 s each on 16 vCPUs (AMD EPYC, Intel Xeon).", "rev-vdW-DF2 force constants of an adsorbate by finite differences in the DFT code, 3 runs (132 atoms): 690 to 1,750 s each on 16 vCPUs (Intel Xeon)."]}